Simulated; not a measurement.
{"formula": "SrZn2Ga2", "space_group": "I4/mmm", "property": "orbital make-up of the electronic states", "method": {"name": "r²SCAN, with Löwdin's projections of the states", "program": "our DFT code", "known_error": "In our tests on 61 crystals, our DFT code and VASP agreed within 0.05 eV on a centre and 1 point on a share nine times in ten, but another choice of orbitals often changes a share by 10 to 60% of itself, and typically moves a centre by 0.1 eV, or by 0.3 for an early metal's d and 0.7 for a metal's p."}, "notes": ["Our DFT code projects the states on free atoms' orbitals, made orthogonal by Löwdin's method, and our own script averages over energy, so counts and shares are approximate.", "A shell's centre is the mean energy of the middle 80% of its filled states, over all its element's atoms, and its marks are the means around their 10% and 90% points. Its count includes its share of the bonds, so a formally empty shell has one too.", "In our tests against measurement (in arXiv:1505.05245 and arXiv:2007.11150), r²SCAN put the d states of Zn and Cd 1.6 to 3.2 eV too high.", "Energies are from the Fermi level, and states are counted down to −17 eV. A shell may have gaps between its marks, so its centre is a mean and needn't be a level. Weight in a distant band can pull a mark far out, and the centre too.", "Densities of states are of both spins, and are converged to about 5%, except beside narrow peaks and in dips. Those at the Fermi level are averaged over about 0.1 eV, so beside a steep edge they take in its tail.", "The rest of the states lies in shells that aren't named, such as most elements' outer s, or in no orbital, as between the atoms. Most metals' empty p shells aren't projected on, so their neighbours' counts and shares take in part of that weight.", "The empty d shell of Sr is projected on for the shares, and not for the counts.", "The d shell of Sr is wide enough to take in part of the neighbours' states, so its weight at the Fermi level can be too high."], "structure": {"cell": {"a": 4.281, "c": 11.012}, "sites": [["Sr", "2a", 0, 0, 0], ["Zn", "4e", 0, 0, 0.3853], ["Ga", "4d", 0, 0.5, 0.25]], "relaxed_in": "r²SCAN", "starting_structure": "a calculated one from the Open Quantum Materials Database"}, "values": {"filled_shells": {"Zn 3d": {"electrons_per_atom": 10.0, "centre_eV": -7.46, "lower_mark_eV": -7.8, "upper_mark_eV": -7.1}, "Ga 4s": {"electrons_per_atom": 1.4, "centre_eV": -5.99, "lower_mark_eV": -9.2, "upper_mark_eV": -2.0}, "Ga 4p": {"electrons_per_atom": 2.8, "centre_eV": -2.76, "lower_mark_eV": -7.4, "upper_mark_eV": -0.5}}, "states_at_the_fermi_level_per_eV_per_atom": 0.35, "mean_states_per_eV_per_atom_in_ranges_from_the_fermi_level": {"−1.5 to 0 eV": 0.45, "−0.3 to 0 eV": 0.38, "0 to 0.3 eV": 0.33, "0 to 1.5 eV": 0.27}, "shares_at_the_fermi_level_percent": {"Ga 4p": 46, "Sr 4d": 27, "Ga 4s": 7, "Zn 3d": 1, "the rest": 19}, "states_at_the_fermi_level_per_eV_per_atom_of_its_element": {"Sr 4d": 0.47, "Zn 3d": 0.012, "Ga 4s": 0.061, "Ga 4p": 0.4}}, "ground_state": {"method": "r²SCAN", "program": "our DFT code", "energy_above_hull_meV_per_atom": 38, "magnetic_order": "none"}, "notes_on_the_results": {"notes": ["Within 1.5 eV of the Fermi level the density of states, per eV and atom and averaged over about 0.1 eV, is highest (0.57) at −1.35 eV. It stays above half of that from −2.78 to +0.88 eV. Within 1.5 eV of the Fermi level it is lowest (0.12) at +1.40 eV.", "The remaining notes are on the crystal's structure and ground state.", "The crystal lies 38 meV per atom above another structure of this formula, one built by analogy with a form of SrCd₂Ga₂, in space group I4/mmm too but with its atoms arranged differently."]}, "run_times": {"this_property": ["Our DFT code, r²SCAN single point with density of states, 2 runs (5 atoms, 9×9×9 k-mesh, 17×17×17 k-mesh for the density of states): 22 to 24 s each on 4 vCPUs (AMD EPYC).", "Of these, the runs added for the analysis of the shells used 88 vCPU-seconds.", "Of these, the runs added for the analysis of the Fermi level used 96 vCPU-seconds."]}}